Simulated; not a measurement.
{"formula": "Ca3Fe2Ga2O10", "space_group": "Pc", "property": "orbital make-up of the electronic states", "method": {"name": "r²SCAN+U (U = 2.5 eV on Fe), with Löwdin's projections of the states", "program": "our DFT code", "known_error": "In our tests on eleven compounds of Cr to Ni, VASP's U, which acts on other orbitals than our DFT code's, gave the d states 1 to 9 points more of the valence edge, in one made the lowest empty state another band's, and moved the d states' centre up by up to 0.4 eV and the anion's p down by up to 0.6 in the five where those were compared, while another choice of orbitals often changes a share by 10 to 60% of itself."}, "notes": ["Our DFT code projects the states on free atoms' orbitals, made orthogonal by Löwdin's method, and our own script averages over energy, so counts and shares are approximate.", "A shell's centre is the mean energy of the middle 80% of its filled states, over all its element's atoms, and its marks are the means around their 10% and 90% points. Its count includes its share of the bonds, so a formally empty shell has one too.", "What a shell has below the lowest energy that is counted, as in the 2s bands of N, O and F, is left out, so its count can be short.", "Energies are from the valence-band top, and states are counted down to −12 eV, or −17 for Ga 4s. A shell may have gaps between its marks, so its centre is a mean and needn't be a level. Weight in a distant band can pull a mark far out, and the centre too.", "The U lowers the filled states of the shell that it acts on and raises the empty ones, so these figures depend on its size.", "The shares of the highest filled and the lowest empty state are means over any states that are degenerate with them. Those within 0.3 eV can differ, since a flatter band nearby can outweigh that state.", "The rest of the states lies in shells that aren't named, such as most elements' outer s, or in no orbital, as between the atoms. Most metals' empty p shells aren't projected on, so their neighbours' counts and shares take in part of that weight.", "The empty d shell of Ca is projected on for the shares, and not for the counts.", "The d shell of Ca is wide enough to take in part of the neighbours' states, so its weight in the filled states can be too high.", "The remaining notes are on the crystal's structure and ground state.", "In our tests on oxides, the gap in r²SCAN with a U missed measured ones by 0.5 eV on average, and was about as often too wide as too narrow.", "r²SCAN+U can choose the wrong magnetic order, or give one to a crystal that really has none."], "caution": "The crystal's structure or ground state is in some doubt; see the notes after the results.", "values": {"filled_shells": {"Fe 3d": {"electrons_per_atom": 5.6, "centre_eV": -5.56, "lower_mark_eV": -6.9, "upper_mark_eV": -2.0}, "Ga 4s": {"electrons_per_atom": 0.5, "centre_eV": -5.78, "lower_mark_eV": -6.9, "upper_mark_eV": -3.7}, "Ga 4p": {"electrons_per_atom": 0.8, "centre_eV": -3.5, "lower_mark_eV": -5.1, "upper_mark_eV": -1.9}, "O 2p": {"electrons_per_atom": 5.1, "centre_eV": -2.27, "lower_mark_eV": -5.0, "upper_mark_eV": -0.7}}, "shares_within_0.3_eV_of_the_valence_band_top_percent": {"O 2p": 82, "Fe 3d": 13, "Ca 3d": 1, "the rest": 3}, "shares_within_0.3_eV_of_the_conduction_band_bottom_percent": {"O 2p": 61, "Fe 3d": 28, "Ga 4p": 3, "Ca 3d": 1, "Ga 4s": 1, "the rest": 7}, "shares_of_the_highest_filled_state_percent": {"O 2p": 81, "Fe 3d": 15, "Ca 3d": 1, "the rest": 3}, "shares_of_the_lowest_empty_state_percent": {"O 2p": 58, "Fe 3d": 29, "Ga 4p": 4, "Ca 3d": 2, "Ga 4s": 1, "the rest": 7}, "other_spins_edge_below_the_valence_band_top_eV": 0.36, "other_spins_edge_above_the_conduction_band_bottom_eV": 1.05, "top_and_bottom_have_opposite_spins": false}, "structure": {"cell": {"a": 5.747, "b": 5.427, "c": 14.552, "beta": 111.45}, "sites": [["Ca", "2a", 0, 0.2285, 0], ["Ca", "2a", 0.1303, 0.2719, 0.2271], ["Ca", "2a", 0.6842, 0.2298, 0.7022], ["Fe", "2a", 0.0797, 0.2539, 0.609], ["Fe", "2a", 0.5653, 0.264, 0.1068], ["Ga", "2a", 0.3992, 0.183, 0.8637], ["Ga", "2a", 0.7172, 0.3112, 0.3668], ["O", "2a", 0.1237, 0.268, 0.753], ["O", "2a", 0.303, 0.0007, 0.6348], ["O", "2a", 0.3486, 0.4882, 0.1351], ["O", "2a", 0.36, 0.2814, 0.9761], ["O", "2a", 0.4378, 0.1503, 0.3625], ["O", "2a", 0.6816, 0.3442, 0.8581], ["O", "2a", 0.7592, 0.2319, 0.249], ["O", "2a", 0.7845, 0.0373, 0.0938], ["O", "2a", 0.8358, 0.4868, 0.5951], ["O", "2a", 0.9925, 0.2149, 0.4726]], "relaxed_in": "r²SCAN+U (U = 2.5 eV on Fe)", "starting_structure": "a calculated one from the Materials Project"}, "ground_state": {"method": "r²SCAN+U", "program": "our DFT code", "energy_above_hull_meV_per_atom": 95, "magnetic_order": "ferromagnetic"}, "notes_on_the_results": {"notes": ["The remaining notes are on the crystal's structure and ground state.", "The gap depends on the magnetic order: on the k-points of the final runs in r²SCAN+U, an order with opposed spins at +1.6 meV per Fe has a gap about 0.5 eV wider than the given order's.", "The electrons with a U may settle in several states, and this is the lowest that a search found in this cell."]}, "run_times": {"this_property": ["Our DFT code, r²SCAN+U single point with density of states, 2 runs (34 atoms, 90 k-points, 400-point k-mesh for the density of states, spin-polarised): 9.3 to 10 min each on 16 vCPUs.", "Of these, the runs added for the analysis of the shells (methods run: r²SCAN+U) used 2.7 vCPU-hours.", "Of these, the runs added for the analysis of the band edges (methods run: r²SCAN+U) used 2.5 vCPU-hours.", "A calculation may also rest on runs that weren't added for it."]}}